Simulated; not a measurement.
{"formula": "NaSbS2", "space_group": "C2/c", "property": "point defect", "of": {"defect": "Ni on Sb's site"}, "method": {"name": "DD-RSH-CAM supercell at one k-point, with the atoms held where r²SCAN left them after a search in PBEsol, and corrected for its size", "program": "VASP 6.6.1, with our DFT code for the band gap and the permittivities, and pydefect 0.10.1 for the correction", "known_error": "Only four levels of V to Ni in semiconductors were checked, which were 0.5 eV from measured ones on average and up to 1.2."}, "notes": ["Charges from +1 to −3 were calculated, in a supercell of 48 atoms whose images lie 10.8 Å apart. There, at one mean-value k-point, away from Γ, VASP relaxed 28 defect structures with PBEsol, and then, with r²SCAN, the best at each charge that the defect held. A relaxation stops, often at its first step in the second functional, once it is predicted to gain under 4 meV more in the first or 8 meV in the second, and that gain is counted. One that runs out of steps may have up to 50 meV left. The size correction (after Kumagai and Oba) uses a static permittivity of 9 to 54 by axis.", "Where Ni has a partly filled d or f shell, its levels are less sure, since its structures and spins come from semilocal functionals, and a hybrid too can misplace such a shell.", "Only the nearest neighbours are listed, so longer bonds may be left out.", "The remaining notes are on the crystal's structure and ground state.", "The gap in r²SCAN is typically 20 to 30% too narrow, by our tests."], "caution": "Some of these results are doubtful; see the notes after them.", "structure": {"cell": {"a": 8.285, "b": 8.328, "c": 6.863, "beta": 124.58}, "sites": [["Na", "4e", 0, 0.1343, 0.25], ["Sb", "4e", 0, 0.6015, 0.25], ["S", "8f", 0.2213, 0.4114, 0.2407]], "relaxed_in": "r²SCAN", "starting_structure": "a measured one from the Crystallography Open Database"}, "values": {"host_band_gap_eV": 1.82, "stable_charges": [0, -1], "further_charges_may_be_stable": true, "transition_levels": [{"charges": "0/-1", "above_valence_band_eV": null, "below_conduction_band_eV": null}]}, "ground_state": {"method": "r²SCAN", "program": "our DFT code", "energy_above_hull_meV_per_atom": 0, "magnetic_order": "none"}, "notes_on_the_results": {"notes": ["VASP then ran DD-RSH-CAM on six of the defect's structures and on the perfect cell, with the atoms held. Those are the states that were stable in r²SCAN or might become so, with any other spin that lay lowest in PBEsol but that neither of the two could hold, and the hybrid hasn't tested any other charge. The valence-band top is the perfect cell's highest level, moved by r²SCAN's step from its k-point to the true top, and the gap of 1.8 eV is DD-RSH-CAM's by our DFT code. These values leave out spin–orbit coupling, which narrows the ground state's gap by 0.05 eV. DD-RSH-CAM's share of exact exchange falls from 100% at short range to 15% at long range, which is the inverse of the crystal's electronic permittivity, and is half way between at 0.4 Å.", "As the Fermi level rises through the gap, the defect's charge goes from 0 to −1. (0/−1) isn't settled: at a charge of 0, a further hole may well be held like the one before it, but this method can't show by how much. It isn't known whether the defect can turn positive.", "Counting from the valence-band top, the study from r²SCAN's energies, in HSE06's gap of 1.6 eV, has (0/−1) at 0.30 eV; (−1/−3) at 1.34 eV. That puts (0/−1) 1.27 eV and (−1/−3) 0.23 eV below HSE06's conduction-band bottom.", "At a charge of −1, with two unpaired electrons and 95% of the atoms' spin on one Ni, it has 4 S at 2.30 to 2.39 Å, where Sb had 4 S at 2.45 to 2.78 Å, and lies 0.5 Å off the site.", "In DD-RSH-CAM some of the charge is in a band at a charge of 0, so that state is left out.", "At a charge of −1, DD-RSH-CAM leaves a force of 1.0 eV/Å, net of any in the perfect cell, on an atom, so that state might gain up to some tenths of an eV by relaxing.", "These further numbers aren't settled. A state at a charge of 0 isn't counted, since some of the charge is in a band. If it is counted, then by DD-RSH-CAM's own states, at +1, 0, −1, −2 and −3, (0/−1) lies 0.27 eV inside the valence band. The energy of so spread a hole depends on the cell. At its one k-point, the perfect crystal's highest filled level lies 0.27 eV below the valence-band top, and the hole gains up to 0.25 eV by exchange with itself.", "The remaining notes are on the crystal's structure and ground state.", "The crystal's relaxation began in space group P-1 with 8 atoms in the primitive cell, and ended within 0.03 Å of the higher symmetry of space group C2/c."]}, "run_times": {"this_property": ["Our DFT code, r²SCAN DFPT permittivity and Born charges with their ground state (8 atoms, 150 k-points, 448-point k-mesh for the density and further k-points of its own for the field's response): 2.5 min on 16 vCPUs (AMD EPYC).", "Our DFT code, RPA@r²SCAN dielectric matrix at one q-point with its ground state (8 atoms, 4 k-points, 813 empty bands, 150 eV screening cutoff): 19 s on 16 vCPUs (AMD EPYC).", "Our DFT code, DD-RSH-CAM single point (8 atoms, 100 k-points): 2.0 min on 16 vCPUs (AMD EPYC).", "Our DFT code, DD-RSH-CAM's screened stand-in single point with band energies (8 atoms, 100 k-points, bands at 2 k-points): 2.7 min on 16 vCPUs (Intel Xeon).", "Our DFT code, r²SCAN single point, 2 runs (8 atoms): 5 s (4×4×4 k-mesh) and 21 s (240 k-points) on 4 vCPUs (Intel Xeon 6975P-C).", "Our DFT code, r²SCAN single point with band energies, 2 runs (8 atoms): 7 s (100 k-points, bands at 4 k-points) and 15 s (4×4×4 k-mesh, bands at 198 k-points) on 4 vCPUs (Intel Xeon 6975P-C).", "Our DFT code, HSE06 single point with band energies (8 atoms, 100 k-points, bands at 2 k-points): 1.7 min on 16 vCPUs (AMD EPYC).", "Our DFT code, r²SCAN DFPT Γ-point phonons, permittivity and Born charges with their ground state (8 atoms, 150 k-points, 448-point k-mesh for the density and further k-points of its own for the field's response): 2.0 min on 16 vCPUs (AMD EPYC).", "pydefect, finite-size charge corrections, 40 runs: 2 to 4 s each on 4 vCPUs (AMD EPYC), summing to 1.8 min.", "Its runs, timed or not, include those on the perfect crystal, and the semilocal search for the defect's structures."]}}